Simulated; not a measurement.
{"material": "amorphous Ge₁₅In₁₃Se₇₂", "nominal_atomic_percent": {"Ge": 15.0, "In": 13.0, "Se": 72.0}, "how_its_cells_were_made": "A learned potential (a NEP) cooled 6 melts of about 100 atoms (starting temperature 1200 K) at 0.7 K/ps, under 0.3 GPa, and another, PET-MAD, annealed them. VASP, in r²SCAN+rVV10 without spin, then relaxed each glass's atoms and volume at 0 K. The melts were cooled under a load, which was chosen to bring six trial glasses near their measured densities. So fast a quench leaves more disorder than a real glass has, and the composition may really crystallise or unmix.", "cell": "Number 4 of 6. One cell's values scatter about the glass's.", "atoms_in_the_cell": {"Ge": 15, "In": 14, "Se": 74}, "structure": {"method": "A learned potential's quench, last relaxed in r²SCAN+rVV10 by our DFT code.", "cubic_cell_side_angstrom": 14.57, "positions_angstrom": {"Ge": [[1.48, 9.62, 2.95], [4.56, 7.39, 11.01], [0.12, 3.97, 7.78], [4.84, 5.37, 3.77], [2.75, 3.69, 5.37], [7.05, 0.18, 6.96], [6.86, 0.43, 10.47], [7.78, 8.08, 10.18], [8.65, 1.53, 13.23], [3.17, 14.3, 11.13], [1.35, 3.87, 13.97], [6.7, 10.92, 1.03], [3.62, 9.45, 14.37], [12.64, 9.47, 10.74], [11.47, 13.65, 12.8]], "In": [[10.3, 4.94, 3.29], [1.22, 0.7, 6.83], [9.6, 6.61, 13.78], [1.2, 7.74, 12.46], [14.28, 13.13, 9.56], [3.76, 1.74, 0.05], [12.82, 6.18, 0.29], [3.32, 12.52, 8.02], [8.47, 5.69, 6.41], [11.73, 2.73, 0.05], [6.92, 3.56, 0.83], [7.66, 13.98, 2.11], [7.91, 7.86, 3.17], [0.26, 0.62, 13.68]], "Se": [[14.13, 2.95, 12.69], [12.01, 14.05, 8.71], [6.15, 7.05, 4.9], [0.02, 7.25, 8.23], [13.22, 10.33, 1.39], [11.43, 13.41, 0.64], [7.54, 14.1, 12.57], [4.65, 11.03, 6.39], [9.64, 8.02, 6.07], [10.58, 4.4, 7.69], [5.67, 9.12, 9.83], [10.28, 10.92, 3.29], [8.51, 5.59, 1.38], [2.69, 14.11, 13.54], [5.1, 14.54, 5.61], [12.94, 7.1, 6.56], [4.43, 7.37, 13.43], [9.27, 1.77, 0.95], [12.29, 11.08, 6.43], [9.09, 0.5, 3.94], [8.44, 1.98, 9.58], [6.29, 11.78, 3.28], [11.6, 3.82, 5.72], [5.71, 1.3, 1.72], [10.09, 12.09, 11.69], [7.93, 8.08, 12.5], [13.91, 5.39, 9.5], [13.66, 1.9, 7.82], [8.99, 13.88, 5.95], [3.58, 12.08, 10.57], [13.25, 7.52, 11.93], [13.73, 13.18, 12.38], [6.85, 13.26, 8.84], [11.36, 4.85, 13.0], [8.16, 10.57, 4.37], [5.09, 3.38, 5.06], [7.41, 3.46, 12.79], [1.34, 1.99, 4.58], [0.48, 11.67, 2.26], [8.54, 12.24, 0.41], [3.83, 0.55, 7.57], [0.85, 12.71, 7.08], [14.0, 8.42, 2.57], [3.44, 3.7, 12.92], [11.06, 11.96, 8.22], [7.03, 2.44, 7.76], [11.23, 8.28, 9.15], [9.23, 9.5, 8.98], [6.98, 8.63, 0.94], [2.46, 4.09, 7.7], [11.31, 10.27, 12.52], [4.97, 11.4, 14.1], [11.17, 8.07, 0.77], [1.59, 10.07, 13.46], [4.78, 5.01, 1.46], [5.54, 5.33, 10.18], [4.77, 1.49, 10.85], [11.6, 12.34, 4.57], [8.35, 3.86, 4.57], [2.39, 6.85, 10.35], [2.5, 5.75, 4.21], [10.87, 1.35, 12.17], [10.45, 7.58, 3.81], [12.55, 4.22, 2.16], [3.34, 9.08, 6.45], [1.47, 2.42, 1.26], [3.59, 8.85, 2.15], [14.53, 10.51, 9.86], [0.89, 6.12, 0.1], [13.75, 5.09, 5.62], [1.35, 0.69, 10.03], [7.7, 5.8, 9.27], [1.34, 9.54, 5.34], [13.02, 0.53, 1.12]]}}, "density": {"method": "The volume that VASP's r²SCAN+rVV10 gave after the learned potential's quench.", "known_error": "It was about 4% under the measured density in 32 chalcogenide glasses and films.", "g_per_cm3": 4.59}, "thermal_conductivity": {"method": "Calculated by the harmonic theory of Allen and Feldman, in r²SCAN+rVV10 without spin, by our plane-wave PAW DFT code. That relaxed the cell's atoms again at its volume, to 0.003 eV/Å, and found its force constants by perturbation theory, at 300 eV and Γ. They were interpolated to 4×4×4 wavevectors, with the long-ranged forces of the Born charges. A mode's diffusivity sums its couplings to the others by the heat flux, and we gave that sum's delta function a Gaussian's standard deviation of 0.38 meV, which is four spacings of the lower half of the modes. The modes have Bose–Einstein statistics, and the structure is frozen at every temperature. Anharmonicity, the long free paths of sound waves, any electrons' heat and a film's interfaces are left out.", "known_error": "It usually reads low, and it failed its check on changes. For about 35 chalcogenide glasses and films at room temperature, it gave a median of about 0.75 of the measured value, and 0.6 to 1.15 for eight in ten. Most bulk selenides read about 0.7, as did Ge₂Sb₂Te₅, the best-measured film, while one laboratory's films and two Te-rich glasses mostly read high. It followed the changes among bulk Ge–Ga–Se glasses, but among like tellurides it did worse than assuming none. Other temperatures are unchecked, and many such glasses soften or crystallise below 600 K.", "at_300_k_w_per_m_k": 0.148, "along_x_y_and_z_at_300_k_w_per_m_k": [0.174, 0.13, 0.139], "by_temperature_w_per_m_k": {"100 K": 0.133, "150 K": 0.141, "200 K": 0.145, "250 K": 0.147, "300 K": 0.148, "400 K": 0.149, "500 K": 0.149, "600 K": 0.149}}, "dielectric_response": {"method": "Perturbation theory in r²SCAN+rVV10 by our DFT code, on one shifted k-point, with the ions' part from the harmonic modes at Γ. One soft mode can dominate that part in a cell.", "known_error": "These weren't checked against measurements, and defect levels in a quenched cell's gap can inflate them. In 99 chalcogenide cells the electronic constant was a median 6% above that of a method in VASP, and the static one 9%.", "electronic_dielectric_constant": 7.1, "static_dielectric_constant": 13.9, "mean_born_charges_e": {"Ge": 2.53, "In": 2.95, "Se": -1.07}}, "run_times": ["r²SCAN+rVV10 relaxation, perturbation theory with a field and Allen–Feldman sums in our DFT code (103 atoms): 1,209 s on 16 vCPUs (AMD EPYC)."]}